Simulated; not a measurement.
{"formula": "SrIrGa2", "space_group": "Cmcm", "property": "electric field gradients and quadrupole couplings", "method": {"name": "r²SCAN", "program": "dft", "known_error": "These runs use's own PAW data, which differ from the ground state's."}, "notes": ["The gradients are for atoms at rest. Vzz is the tensor's principal value of largest size. A coupling is the size of eQVzz/h, for the isotope's tabulated quadrupole moment Q (Stone, IAEA, INDC(NDS)-0833, 2021).", "Spin–orbit coupling is left out, which can move the gradients at and beside Ir. In our tests it moved some heavy elements' by next to nothing, and Bi's in Bi₂Se₃ by over half."], "caution": "Some of these results are doubtful; see the notes after them.", "values": {"sites": {"Sr": {"Vzz_1e21_V_per_m2": -8.14, "asymmetry": 0.65, "isotope": "87Sr", "quadrupole_coupling_size_MHz": 60.0, "highest_NQR_line_MHz": 9.66}, "Ir": {"Vzz_1e21_V_per_m2": 17.1, "asymmetry": 0.01, "Vzz_axis": "along b", "isotope": "191Ir", "quadrupole_coupling_size_MHz": 336, "highest_NQR_line_MHz": 168}, "Ga": {"Vzz_1e21_V_per_m2": 9.47, "asymmetry": 0.03, "isotope": "69Ga", "quadrupole_coupling_size_MHz": 39.1, "highest_NQR_line_MHz": 19.6}}}, "structure": {"cell": {"a": 4.164, "b": 11.314, "c": 7.286}, "sites": [["Sr", "4c", 0, 0.0551, 0.25], ["Ir", "4c", 0, 0.7836, 0.25], ["Ga", "8f", 0, 0.3257, 0.0575]], "relaxed_in": "r²SCAN", "starting_structure": "a calculated one from the Alexandria database"}, "ground_state": {"method": "r²SCAN", "program": "dft", "energy_above_hull_meV_per_atom": 28, "magnetic_order": "none"}, "notes_on_the_results": {"notes": ["By Löwdin's projections in the DFT code, Ir's d orbitals hold 8.17 electrons, and dxy + dx²−y² − (dxz + dyz)/2 − dz² is −0.11, with z along the axis of Vzz. These counts move charge from anions to cations, so they compare only between sites with like neighbours, and to about 0.03 electron. A positive imbalance makes Vzz more positive, but uneven p orbitals, which aren't counted, often outweigh it.", "The gradient at Ir is less sure than the known error says.", "At Sr and Ga, a coarser mesh of k-points may change the gradient by up to a quarter, or by 0.04 × 10²¹ V/m² where it is small."]}, "run_times": {"this_property": ["r²SCAN single point with electric field gradients (8 atoms, 2,400 k-points): 1.9 min on 4 vCPUs (Intel Xeon).", "r²SCAN single point with electric field gradients on a coarser k-mesh as a check (8 atoms, 1,080 k-points): 66 s on 4 vCPUs (Intel Xeon).", "r²SCAN single point (8 atoms, 540 k-points): 21 s on 4 vCPUs (AMD EPYC).", "Together these used 13 vCPU-minutes."]}}